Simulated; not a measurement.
{"formula": "Y5In", "space_group": "P4/mmm", "property": "relaxed structure and formation energy", "method": {"name": "r²SCAN", "program": "dft", "known_error": "On alloys and other crystals with few anions or none in our tests, it missed measured formation enthalpies by 0.05 eV per atom and volumes by 1.5% on average. Its competing phases and elements may have used any of our builds. Put on one zero, their energies agreed within 0.13 meV per atom in nine of ten, but about one magnetic run in fifty ended in another state."}, "notes": ["A learned potential took the relaxation's first steps, and DFT finished it. No distortion of lower symmetry was looked for, except any that an order of spins or orbitals brings, so the crystal may be unstable against one.", "The hull is built from a list of measured and predicted phases of these elements, in the same method. Most of those were relaxed by a learned potential and then loosely by DFT, which in a few left the potential's cell as it was.", "In our tests the cohesive energies of 22 transition metals missed by 0.4 eV per atom on average, and a compound carries its elements' errors in proportion.", "The states at the Fermi level are averaged over about 0.1 eV.", "A label such as Y1 counts that element's sites, in the structure's order.", "The formation energy is relative to hcp Y (ferromagnetic in r²SCAN, unlike the real metal; the moments lower that metal by about 40 meV per Y atom) and tetragonal In.", "r²SCAN can give a metal moments that are too large, or that the real one lacks, and can choose the wrong order."], "caution": "Some of these results are doubtful; see the notes after them.", "values": {"formation_energy_eV_per_atom": -0.193, "energy_above_hull_meV_per_atom": 55, "cohesive_energy_eV_per_atom": 4.03, "band_gap_eV": 0.0, "states_at_fermi_level_per_eV_per_atom": 0.77, "unenhanced_sommerfeld_coefficient_mJ_per_K2_per_mol_of_atoms": 1.81, "density_g_per_cm3": 4.98, "volume_Å3_per_atom": 31.11, "magnetic_order": "antiferromagnetic", "kind_of_order_is_decided_in_this_method": false, "net_moment_μB_per_formula_unit": 0.0, "dimensions_of_bonding": 3, "is_polar": false, "nearest_neighbours_Å": {"Y–In": 3.27, "Y–Y": 3.53}, "neighbours": {"Y1": "12 Y (8 at 3.53 and 4 at 3.75 Å) [cuboctahedron]", "Y2": "4 In at 3.27 Å and 9 Y (4 at 3.57, 4 at 3.75 and 1 at 3.83 Å)", "Y3": "12 Y (4 at 3.53, 4 at 3.57 and 4 at 3.75 Å)", "In": "8 Y at 3.27 Å"}, "shortest_distances_of_other_pairs_Å": {"In–In": 3.75}, "lowest_mixture_of_other_formulas": [{"formula": "Y2In", "space_group": "P6_3/mmc", "share_of_atoms": 0.5, "formation_energy_eV_per_atom": -0.495, "structure_is_from": "the Materials Project"}, {"formula": "Y", "share_of_atoms": 0.5}], "energy_above_that_mixture_meV_per_atom": 55}, "structure": {"cell": {"a": 3.748, "c": 13.286}, "sites": [["Y", "1a", 0, 0, 0], ["Y", "2g", 0, 0, 0.356], ["Y", "2h", 0.5, 0.5, 0.1758], ["In", "1d", 0.5, 0.5, 0.5]], "relaxed_in": "r²SCAN", "before_relaxation": {"source": "a calculated one from the Alexandria database", "space_group": "P4/mmm", "cell": {"a": 3.592, "c": 14.284}, "sites": [["Y", "1a", 0, 0, 0], ["Y", "2g", 0, 0, 0.3544], ["Y", "2h", 0.5, 0.5, 0.1764], ["In", "1d", 0.5, 0.5, 0.5]]}}, "notes_on_the_results": {"notes": ["Another structure of this formula, one from Alexandria in space group Cmmm, lies 11 meV per atom above the crystal.", "The magnetic order is undecided, since the lowest states are too close to rank with confidence."]}, "run_times": {"relaxation_and_ground_state": ["The learned potential PET-MAD, first guess at the structure, which DFT may not use (6 atoms): 11 s on 4 vCPUs (Intel Xeon).", "r²SCAN single point, 14 runs: from 11 s (6 atoms, 256 k-points, light settings) to 87 s (12 atoms, 128 k-points, spin-polarised, light settings) on 4 vCPUs (Intel Xeon), summing to 10 min.", "r²SCAN single point, 4 runs (12 atoms, spin-polarised): from 10 s to 43 s (both of those: 128 k-points, light settings) on 16 vCPUs, summing to 1.9 min.", "r²SCAN relaxation, 3 runs (6 atoms, spin-polarised): from 6 s (196 k-points, 3 steps) to 26 s (200 k-points, 6 steps) on 16 vCPUs, summing to 57 s.", "r²SCAN single point, 3 runs (12 atoms, 128 k-points, spin-polarised, light settings): 77 to 80 s each on 4 vCPUs (Intel Xeon), summing to 3.9 min.", "r²SCAN single point (12 atoms, 128 k-points, spin-polarised, light settings): 19 s on 16 vCPUs (AMD EPYC).", "r²SCAN single point with band energies (6 atoms, 484 k-points, bands at 141 k-points, spin-polarised): 49 s on 16 vCPUs (Intel Xeon).", "Together these used 2.0 vCPU-hours."]}}